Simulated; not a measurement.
{"formula": "La2CoCuZn", "space_group": "P2_1/m", "property": "Bader charges", "method": {"name": "r²SCAN, with Bader's analysis of the density", "program": "our DFT code", "known_error": "In our tests on over 100 crystals, our DFT code's and VASP's mean charges of an element differed by 0.01 e in the median, and by about 0.3 e at most, in perchlorates, where our DFT code's match a calculation with all the electrons."}, "notes": ["A Bader charge is not an oxidation state: in a salt it's usually smaller, and in an alloy it also counts how the atoms share the space.", "Our own script averages the atoms' charges, and gives any maximum of the density on a bond between two like atoms of a non-metal or metalloid to those atoms.", "Electrons between the atoms, as in an electride, count as an atom's unless the density has a maximum there.", "The remaining notes are on the crystal's structure and ground state.", "r²SCAN puts the magnetic metals Cr, Fe and Co too low in energy beside many of their compounds, so one that has been made can seem unstable, most of all where that element is among its competing phases."], "caution": "The crystal's structure or ground state is in some doubt; see the notes after the results.", "structure": {"cell": {"a": 7.38, "b": 4.09, "c": 7.649, "beta": 110.37}, "sites": [["La", "2e", 0.0393, 0.25, 0.2208], ["La", "2e", 0.645, 0.25, 0.3741], ["Co", "2e", 0.1057, 0.25, 0.6206], ["Cu", "2e", 0.6582, 0.25, 0.8533], ["Zn", "2e", 0.3411, 0.25, 0.9457]], "relaxed_in": "r²SCAN", "starting_structure": "a calculated one from the Alexandria database"}, "values": {"mean_charges_e": {"La": 1.11, "Co": -1.01, "Cu": -0.92, "Zn": -0.29}, "mean_basin_volumes_Å3": {"La": 24.5, "Co": 18.4, "Cu": 22.8, "Zn": 18.0}}, "ground_state": {"method": "r²SCAN", "program": "our DFT code", "energy_above_hull_meV_per_atom": 92, "magnetic_order": "none"}, "notes_on_the_results": {"notes": ["The remaining notes are on the crystal's structure and ground state.", "Started from a learned potential's guess instead, DFT relaxes the crystal into another form, with space group P2_1/m and 22.70 Å³ per atom, which is 36 meV per atom lower, and which the energy above the hull doesn't count."]}, "run_times": {"this_property": ["Our DFT code, r²SCAN single point with Bader charges (10 atoms, 384 k-points): 31 s on 16 vCPUs (AMD EPYC)."]}}